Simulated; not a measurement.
{"formula": "La2GaAlBr2", "space_group": "P3m1", "property": "relaxed structure and formation energy", "method": {"name": "r²SCAN+rVV10", "program": "dft", "known_error": "On layered crystals in our tests, it missed measured formation enthalpies by 0.08 eV per atom and volumes by 1.9% on average. Its competing phases and elements may have used any of our builds. Put on one zero, their energies agreed within 0.13 meV per atom in nine of ten, but about one magnetic run in fifty ended in another state."}, "notes": ["The hull is built from a list of measured and predicted phases of these elements, in the same method. Most of those were relaxed by a learned potential and then loosely by DFT, which in a few left the potential's cell as it was.", "The states at the Fermi level are averaged over about 0.1 eV.", "A label such as La1 counts that element's sites, in the structure's order.", "Our list of phases has no other structure of this formula, so none was compared."], "values": {"formation_energy_eV_per_atom": -1.425, "energy_above_hull_meV_per_atom": 0, "cohesive_energy_eV_per_atom": 4.46, "band_gap_eV": 0.0, "states_at_fermi_level_per_eV_per_atom": 0.38, "unenhanced_sommerfeld_coefficient_mJ_per_K2_per_mol_of_atoms": 0.91, "density_g_per_cm3": 4.99, "volume_Å3_per_atom": 29.61, "magnetic_order": "none", "dimensions_of_bonding": 2, "is_polar": true, "nearest_neighbours_Å": {"Ga–Al": 2.54, "La–Br": 3.08}, "neighbours": {"La1": "3 Br at 3.09 Å, 3 Ga at 3.13 Å and 3 Al at 3.47 Å", "La2": "3 Br at 3.08 Å, 3 Al at 3.18 Å and 3 Ga at 3.53 Å", "Ga": "3 Al at 2.54 Å and 6 La (3 at 3.13 and 3 at 3.53 Å)", "Al": "3 Ga at 2.54 Å and 6 La (3 at 3.18 and 3 at 3.47 Å)", "Br1": "3 La at 3.08 Å [BrLa₃ trigonal pyramid]", "Br2": "3 La at 3.09 Å [BrLa₃ trigonal pyramid]"}, "lowest_mixture_of_other_formulas": [{"formula": "LaGaBr", "space_group": "R-3m", "share_of_atoms": 0.5, "formation_energy_eV_per_atom": -1.51, "structure_is_from": "Alexandria"}, {"formula": "La4Al5Br2", "space_group": "Cmmm", "share_of_atoms": 0.367, "formation_energy_eV_per_atom": -0.992, "structure_is_from": "the Materials Project"}, {"formula": "LaBr3", "space_group": "P6_3/m", "share_of_atoms": 0.133, "formation_energy_eV_per_atom": -2.301, "structure_is_from": "the Materials Project"}], "energy_above_that_mixture_meV_per_atom": 0}, "structure": {"cell": {"a": 4.306, "c": 11.064}, "sites": [["La", "1a", 0, 0, 0], ["La", "1a", 0, 0, 0.3986], ["Ga", "1b", "1/3", "2/3", 0.1725], ["Al", "1c", "2/3", "1/3", 0.2189], ["Br", "1b", "1/3", "2/3", 0.5633], ["Br", "1c", "2/3", "1/3", 0.8347]], "relaxed_in": "r²SCAN+rVV10", "before_relaxation": {"source": "a calculated one from the Open Quantum Materials Database", "space_group": "P3m1", "cell": {"a": 4.34, "c": 11.752}, "sites": [["La", "1a", 0, 0, 0], ["La", "1a", 0, 0, 0.3748], ["Ga", "1b", "1/3", "2/3", 0.1617], ["Al", "1c", "2/3", "1/3", 0.2063], ["Br", "1b", "1/3", "2/3", 0.5292], ["Br", "1c", "2/3", "1/3", 0.8452]]}}, "notes_on_the_results": {"notes": ["DFT reaches this structure both by itself and after a learned potential has taken the relaxation's first steps. No distortion of lower symmetry was looked for, except any that an order of spins or orbitals brings, so the crystal may be unstable against one.", "Through its 3 Br, each La shares corners with 6 La (La–Br–La 88 to 89°). That count leaves out Ga and Al.", "The strongest bonds, judged by their lengths, form layers, and the shortest contact between those is Br–Br at 3.90 Å.", "The formation energy is relative to double hcp La, α-Ga, fcc Al and solid Br₂.", "No lower state came from starting with parallel spins. The relaxation ended with a net 0.11 μB in its cell of 6 atoms, which counts as only a trace, so the final run had no spin."]}, "run_times": {"relaxation_and_ground_state": ["The learned potential PET-MAD, first guess at the structure, which DFT may not use (6 atoms): 8 s on 4 vCPUs (Intel Xeon).", "r²SCAN+rVV10 single point, 5 runs (6 atoms): from 8 s (243 k-points, light settings) to 29 s (54 k-points, spin-polarised) on 4 vCPUs (Intel Xeon), summing to 95 s.", "r²SCAN+rVV10 relaxation, 3 runs (6 atoms): from 30 s to 68 s (both of those: 243 k-points, spin-polarised, 7 steps) on 16 vCPUs (Intel Xeon), summing to 2.2 min.", "r²SCAN+rVV10 relaxation, 2 runs (6 atoms): 21 s (72 k-points, 5 steps) and 25 s (144 k-points, 6 steps) on 4 vCPUs (Intel Xeon).", "r²SCAN+rVV10 single point with band energies (6 atoms, 243 k-points, bands at 139 k-points): 9 s on 16 vCPUs (Intel Xeon).", "Together these used 47 vCPU-minutes."]}}